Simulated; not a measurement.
{"formula": "CsP5", "space_group": "Pmc2_1", "property": "effective masses", "method": {"name": "r²SCAN+rVV10 without spin–orbit coupling or phonons, as the bare bands' conductivity masses, averaged over each edge's carriers at 300 K", "program": "The DFT code and BoltzTraP2 26.3.1", "known_error": "We have no test on bands as narrow as its holes', whose masses depend strongly on the functional, and whose real carriers often hop as small polarons, while in our tests the electrons' masses of 12 semiconductors were 8% off HSE06's."}, "notes": ["A carrier's mass is the harmonic mean over directions.", "The distance to the next band is the least at one k-point, among the states within 0.1 eV of the edge.", "Coordinates of k are in the reciprocal axes of the conventional cell.", "The remaining notes are on the crystal's structure and ground state.", "The gap in r²SCAN+rVV10 is typically 20 to 30% too narrow, by our tests."], "caution": "The crystal's structure or ground state is in some doubt; see the notes after the results.", "structure": {"cell": {"a": 6.565, "b": 7.801, "c": 12.516}, "sites": [["Cs", "2a", 0, -0.0001, 0], ["Cs", "2b", 0.5, 0.1655, 0.337], ["P", "2a", 0, 0.3603, 0.2809], ["P", "2a", 0, 0.3742, 0.8278], ["P", "2a", 0, 0.4048, 0.112], ["P", "2b", 0.5, 0.2279, 0.9735], ["P", "2b", 0.5, 0.3808, 0.8267], ["P", "2b", 0.5, 0.4065, 0.1037], ["P", "4c", 0.2456, 0.4069, 0.5788], ["P", "4c", 0.2488, 0.255, 0.7336]], "relaxed_in": "r²SCAN+rVV10", "starting_structure": "a calculated one from the Open Quantum Materials Database"}, "values": {"electron_mass_mₑ": 1.1, "electron_masses_by_direction_mₑ": {"along c": 0.55, "along a": 1.8, "along b": 2.5}, "electron_density_of_states_mass_mₑ": 1.3, "effective_density_of_conduction_states_at_300_K_per_cm3": 3.6e+19, "conduction_bottom_at": "zone-boundary point k = (0.5, 0, 0)", "distance_to_the_next_conduction_band_eV": 0.46, "hole_mass_mₑ": 3.8, "hole_masses_by_direction_mₑ": {"along c": 2.5, "along a": 2.8, "along b": 36}, "hole_density_of_states_mass_mₑ": 11, "effective_density_of_valence_states_at_300_K_per_cm3": 8.7e+20, "valence_top_at": "zone-boundary point k = (0.5, 0, 0)", "distance_to_the_next_valence_band_eV": 0.0}, "ground_state": {"method": "r²SCAN+rVV10", "program": "dft", "energy_above_hull_meV_per_atom": 0, "magnetic_order": "none"}, "notes_on_the_results": {"notes": ["The remaining notes are on the crystal's structure and ground state.", "Learned potentials relaxed some other structures of this formula and put them higher, and DFT didn't calculate them, so one may still be lower."]}, "run_times": {"this_property": ["r²SCAN+rVV10 single point with band energies, 6 runs (24 atoms, 18 k-points): from 10 s (bands at 24 k-points) to 87 s (bands at 320 k-points) on 16 vCPUs, summing to 4.2 min.", "r²SCAN+rVV10 single point with band energies (24 atoms, 18 k-points, bands at 1 k-point): 36 s on 4 vCPUs (Intel Xeon).", "BoltzTraP2, band interpolation and Boltzmann transport (24 atoms, 10 bands, 574 irreducible k-points): 12 s on 4 vCPUs (AMD EPYC).", "Together these used 71 vCPU-minutes."]}}